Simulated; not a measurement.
{"formula": "Cu2AlBS4", "space_group": "I-4", "property": "surface energy and band edges", "of": {"face": "(1 0 1)", "terminations": ["Cu, with S at 0.38 Å beneath it as cut", "S, with B at 0.48 Å, S at 0.96 Å and Al at 1.62 Å beneath it as cut"]}, "method": {"name": "r²SCAN on a slab, with HSE06 for the band edges that are marked so", "program": "dft", "known_error": "In our tests on ten faces, ionisation energies were on average 0.4 eV off in HSE06 and 0.8 in r²SCAN, and up to 1.1 and 1.7 too low (MgO), and seven faces' affinities 0.3 and 0.4 eV off on average, and up to 0.9 and 1.2; the surface energy is untested."}, "notes": ["The band edges are the crystal's own, and leave out the face's states in the gap, which either side may hold.", "The cut breaks 10.6 Cu–S (2.27 to 2.32 Å) and 3.5 B–S (1.95 Å) bonds per nm², for the two new faces together.", "The slab's two sides differ, so its energy and stress are their means, and any pair of numbers is in the order of the terminations.", "The slab is bare and stoichiometric. A learned potential (PET-OMat) chose its cut and starting positions, from which r²SCAN relaxed it, with its middle held. A reconstruction may have been missed.", "The remaining notes are on the crystal's structure and ground state.", "r²SCAN puts Cu's and Ag's filled d levels too high, so such a compound's gap is typically 0.6 to 1.1 eV too narrow, and can close."], "values": {"mean_surface_energy_J_per_m2": 0.48, "ionisation_energy_eV": [5.36, 5.73], "electron_affinity_eV": [3.22, 3.59], "ionisation_energy_hse06_eV": [6.01, 6.37], "electron_affinity_hse06_eV": [3.01, 3.37], "empty_surface_states_below_conduction_bottom_eV": 0.23, "mean_tensile_surface_stress_averaged_over_directions_N_per_m": 0.0, "outer_atoms_move_out_from_slab_middle_A": [{"Cu": -0.69}, {"S": -0.1}]}, "structure": {"cell": {"a": 5.122, "c": 9.85}, "sites": [["Cu", "2a", 0, 0, 0], ["Cu", "2c", 0, 0.5, 0.25], ["Al", "2b", 0, 0, 0.5], ["B", "2d", 0, 0.5, 0.75], ["S", "8g", 0.2192, 0.2794, 0.6362]], "relaxed_in": "r²SCAN", "starting_structure": "a calculated one, made by putting other elements into a structure from the Materials Project or the Crystallography Open Database and relaxing it with the learned potential PET-OMat", "slab": {"atoms": 40, "thickness_A": 22.7, "surface_cell": {"a": 5.12, "b": 6.11, "gamma": 114.8}}}, "ground_state": {"method": "r²SCAN", "program": "dft", "energy_above_hull_meV_per_atom": 12, "magnetic_order": "none"}, "run_times": {"this_property": ["The learned potential PET-OMat, first guess at the structure, which DFT may not use (8 atoms): 10 s on 4 vCPUs (AMD EPYC).", "The learned potential PET-OMat, screening and relaxations of candidate slabs, 3 runs (at most 128 atoms): from 52 s (1 face) to 8.2 min (14 faces) on 16 vCPUs, summing to 11 min.", "r²SCAN single point, 9 runs (cell with vacuum): from 12 s (24 atoms, 16 k-points) to 42 s (72 atoms, 8 k-points) on 16 vCPUs (AMD EPYC), summing to 4.3 min.", "r²SCAN single point, 6 runs: from 8 s (8 atoms, 112 k-points) to 33 s (48 atoms, 3 k-points, cell with vacuum) on 4 vCPUs (AMD EPYC), summing to 1.7 min.", "r²SCAN relaxation in a fixed cell, 6 runs (cell with vacuum, 5 steps): from 16 s (24 atoms, 9 k-points) to 53 s (72 atoms, 8 k-points) on 16 vCPUs (AMD EPYC), summing to 3.2 min.", "r²SCAN single point with band energies, 3 runs (cell with vacuum): from 48 s (40 atoms, 16 k-points, bands at 20 k-points) to 2.0 min (72 atoms, 8 k-points, bands at 22 k-points) on 16 vCPUs (AMD EPYC), summing to 4.0 min.", "r²SCAN single point with band energies, 2 runs (8 atoms, bands at 1 k-point): 6 s (4×4×4 k-mesh) and 7 s (75 k-points) on 4 vCPUs (AMD EPYC).", "HSE06 single point with band energies (8 atoms, 75 k-points, bands at 4 k-points): 19 s on 16 vCPUs (AMD EPYC).", "HSE06 single point, 3 runs (cell with vacuum): from 1.9 min (24 atoms, 4 k-points) to 5.1 min (48 atoms, 3 k-points) on 16 vCPUs (AMD EPYC), summing to 9.8 min.", "Together these used 8.7 vCPU-hours.", "These runs were for 3 cuts of its faces together."]}}